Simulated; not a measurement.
{"material": "amorphous SiO₂/largely crystalline HfO₂ with an oxide layer of Hg, at 10.9×10¹⁴ cations/cm²", "family": "thinner and thicker dipole layers between amorphous silica and largely crystalline hafnia", "design": {"dopant": "Hg", "codopant": null, "share": 50, "cations": 12}, "added_cations_1e14_per_cm2": {"Hg": 10.88}, "method": "Learned potentials made this structure. NEP89 quenched the two films, and PET-MAD relaxed them, and then, with every mass set to 25 u, melted the middle of the stack at 5000 K, held it at 3200 K for 4.5 ps, cooled it to 1400 K in 9 ps and then to 100 K, and relaxed it. r²SCAN at 500 eV (PAW, Γ point, dipole correction) then relaxed it for up to 12 steps, towards 0.12 eV/Å. Atoms tagged 0 stayed where the potentials put them, and those tagged 2 moved as one body. The undoped stacks' and crystalline oxides' values were calculated beforehand in the DFT code, with the same PAW files. A threshold shift is the vacuum step of a blank, which is the same stack with a layer of HfO₂, less this stack's. The blank's layer has as many cations as this one. What HSE06 adds to the blank is taken from a blank with eight. No cell was tested for whether bonds still join the silica to the hafnia.", "check_against_measurements": "At this dose the method failed its check. With La, Al and Y, mean shifts from the blank were 0.37 V off, where predicting no shift gives 0.29, though the three came out in the measured order. From the stack with no layer, which wasn't the check's zero, they were 0.20 V off. The measured values were interpolated or scaled from other doses, and the other elements and quantities are unchecked at this one. No measured shift was compared for Hg.", "limits": "There is no silicon channel, gate metal or fixed charge, and the layer was put at the interface by hand. The potentials have no explicit long-range electrostatics. PET-MAD's energies favour large dipoles more than r²SCAN's do, so it probably exaggerates differences between layers. The slab's free faces can set its gap. The melt's height is fixed by an assumed volume for each oxide, which the added thickness mostly repeats.", "note": "This is one small glass. Its step scatters from glass to glass by 0.6 to 1.2 V, depending on the layer, so only the mean of many is a prediction. A state's shares are as the DFT code divides it among the atoms, and another division would give other shares.", "zero_of_the_shifts": "The blank only adds HfO₂ to HfO₂, which should shift nothing, yet its vacuum step lies 0.41 ± 0.05 V from that of the stack with no layer, for an unknown cause. So the zero of these shifts is unsure by about that much, and those from the blank were mostly more negative than the measured ones.", "r2SCAN": {"vacuum_step_hafnia_less_silica_eV": -0.557, "slab_gap_eV": 0.646, "highest_filled_state_shares": {"O": 0.68, "Si": 0.0, "Hf": 0.03, "Hg": 0.29}, "lowest_empty_state_shares": {"O": 0.43, "Si": 0.02, "Hf": 0.01, "Hg": 0.53}, "threshold_shift_V": -0.585, "largest_force_left_eV_per_angstrom": 0.666, "dopants": {"Hg": {"effective_coordination_number": 2.84, "oxygen_bond_angstrom": 2.194, "share_of_its_oxygens_on_Si": 0.38, "share_of_its_oxygens_on_Hf": 0.62}}, "Si_O_Si_bridges": 44, "oxygens_on_one_Si": 8, "O_O_bonds": 1}, "structure_from_the_learned_potentials": {"cell_angstrom": [10.5, 10.5, 30.0], "elements": "O O O O O O Si O Si Si Si O O O O O Si Si Si O O O O O O Si Si Si O O O Si O O O O Si O O O O Si O O O O Si Si O O Si Si O O Si O O O O O Si Si Si Si O O O Si O O O Si O O Hf O O Hf O Hf O O O Hf O Hf O O O O Hf O Hf Hf Hf Hf O O O O O O Hf O O O Hf O Hf O O O O Hf O O Hf Hf O O O Hf O O Hf O Hf O O O Hf Hf O O O Hf Hf O O O O Hf O O O Hg O Hg O Hg O Hg Hg Hg O Hg Hg O O Hg O O Hg Hg O Hg O O", "tags": "101110011011010001010010011000100001011110010000100011110011111001010101211122122221221112212111211211222111121122221212211221122111221221112221111111111111111111111111", "positions_angstrom": [[8.219, 2.595, 9.736], [5.072, 6.774, 6.298], [5.689, 5.885, 9.718], [8.068, 4.514, 11.579], [8.142, 9.248, 11.975], [7.881, 7.636, 5.961], [1.552, 8.604, 6.303], [6.151, 8.405, 10.556], [4.117, 5.526, 9.633], [4.148, 9.952, 6.136], [8.574, 7.949, 12.892], [3.425, 6.772, 10.423], [2.979, 3.093, 6.205], [4.053, 2.016, 12.2], [3.766, 5.393, 8.028], [9.77, 1.144, 8.392], [4.413, 2.364, 6.437], [6.921, 9.762, 11.024], [8.202, 1.289, 8.796], [3.812, 4.179, 10.49], [1.189, 4.68, 7.787], [5.832, 3.13, 6.129], [0.359, 0.184, 12.296], [2.469, 7.542, 7.168], [9.342, 5.638, 5.24], [1.665, 4.996, 13.452], [4.206, 0.53, 11.579], [9.357, 4.074, 5.686], [6.7, 7.83, 8.152], [0.802, 9.751, 7.167], [1.094, 6.745, 9.535], [0.252, 5.694, 8.648], [4.373, 0.968, 5.588], [9.897, 6.681, 7.648], [2.63, 5.498, 5.705], [8.071, 6.687, 9.932], [3.447, 0.871, 8.59], [8.02, 1.97, 12.351], [0.941, 9.985, 9.844], [6.026, 3.023, 10.912], [2.303, 6.114, 14.496], [7.42, 2.819, 6.408], [1.883, 1.278, 8.406], [2.447, 3.606, 13.49], [0.444, 3.66, 5.598], [4.423, 2.023, 8.025], [1.805, 4.212, 6.33], [0.62, 0.262, 8.406], [9.336, 6.75, 12.058], [3.784, 10.035, 7.728], [9.432, 7.019, 6.107], [6.34, 7.835, 6.575], [2.917, 10.163, 11.995], [9.915, 4.963, 9.838], [6.608, 7.198, 9.601], [1.643, 5.61, 11.94], [8.34, 2.939, 5.0], [7.462, 1.465, 7.342], [1.43, 8.199, 11.692], [4.056, 0.597, 10.005], [4.668, 3.436, 11.68], [8.908, 5.703, 10.88], [1.88, 6.848, 10.934], [3.541, 6.37, 6.753], [8.438, 3.956, 7.084], [7.518, 0.094, 9.721], [2.795, 9.296, 5.43], [7.609, 2.996, 11.172], [5.598, 9.187, 6.01], [0.883, 6.345, 19.691], [0.24, 7.899, 5.564], [1.373, 9.833, 11.442], [7.764, 3.1, 22.981], [9.287, 10.128, 19.551], [2.472, 6.825, 20.908], [4.758, 5.4, 17.238], [7.764, 10.101, 22.982], [3.926, 1.346, 23.479], [3.352, 0.956, 16.25], [1.26, 6.595, 24.574], [7.808, 1.348, 24.939], [10.292, 6.597, 23.18], [10.292, 3.097, 23.182], [7.351, 3.005, 20.924], [2.555, 4.846, 24.95], [1.261, 3.095, 24.574], [1.126, 8.387, 21.261], [6.162, 3.238, 18.805], [8.911, 1.478, 21.297], [7.808, 4.847, 24.937], [6.515, 3.094, 24.568], [3.69, 8.399, 21.37], [9.178, 4.846, 23.466], [2.453, 2.812, 20.841], [2.254, 10.275, 17.444], [10.244, 8.265, 19.651], [0.114, 1.345, 24.994], [3.616, 1.257, 21.398], [3.816, 6.686, 19.364], [5.368, 1.344, 25.0], [9.57, 8.475, 14.066], [8.749, 1.668, 17.631], [1.261, 10.094, 24.574], [0.114, 4.847, 24.996], [2.514, 6.599, 22.993], [3.511, 3.22, 19.229], [10.066, 1.577, 19.384], [8.945, 4.923, 21.379], [7.675, 3.374, 17.402], [10.29, 10.095, 23.183], [3.59, 10.354, 18.976], [5.912, 5.871, 17.988], [5.039, 10.095, 23.187], [6.515, 6.594, 24.568], [2.555, 1.349, 24.951], [5.368, 8.344, 24.999], [4.733, 4.798, 19.405], [9.178, 1.346, 23.467], [6.492, 8.301, 20.976], [2.513, 3.1, 22.991], [7.765, 6.599, 22.981], [7.533, 6.645, 20.962], [6.633, 2.383, 16.033], [2.556, 8.348, 24.948], [3.927, 8.345, 23.477], [1.46, 9.146, 19.012], [9.975, 4.912, 19.573], [5.368, 4.845, 24.999], [7.807, 8.347, 24.936], [1.196, 1.077, 20.612], [7.565, 10.094, 20.739], [2.436, 9.999, 20.777], [0.114, 8.344, 24.996], [5.039, 3.095, 23.187], [3.401, 4.856, 21.25], [6.515, 10.094, 24.569], [9.178, 8.345, 23.466], [6.42, 1.296, 20.879], [8.623, 3.253, 19.426], [9.619, 8.299, 17.424], [5.039, 6.594, 23.185], [3.926, 4.845, 23.478], [2.513, 10.101, 22.992], [0.685, 3.401, 20.027], [0.787, 1.012, 17.842], [9.892, 0.398, 14.173], [7.236, 7.432, 13.666], [8.468, 6.752, 16.696], [8.968, 8.282, 21.341], [6.23, 8.764, 15.993], [6.29, 4.95, 20.78], [10.3, 4.48, 15.725], [5.167, 8.351, 19.027], [5.142, 1.315, 18.686], [7.745, 4.954, 16.05], [0.878, 7.623, 14.484], [2.915, 2.302, 14.906], [5.0, 4.284, 13.01], [2.283, 8.598, 16.246], [9.128, 10.28, 16.757], [6.543, 9.92, 18.894], [9.791, 4.352, 17.635], [7.296, 2.203, 14.205], [6.159, 5.828, 13.32], [5.733, 0.016, 11.874], [3.505, 7.03, 16.67], [0.081, 4.76, 13.803], [8.735, 6.626, 19.348]]}, "structure_after_r2SCAN": {"cell_angstrom": [10.5, 10.5, 30.0], "elements": "O O O O O O Si O Si Si Si O O O O O Si Si Si O O O O O O Si Si Si O O O Si O O O O Si O O O O Si O O O O Si Si O O Si Si O O Si O O O O O Si Si Si Si O O O Si O O O Si O O Hf O O Hf O Hf O O O Hf O Hf O O O O Hf O Hf Hf Hf Hf O O O O O O Hf O O O Hf O Hf O O O O Hf O O Hf Hf O O O Hf O O Hf O Hf O O O Hf Hf O O O Hf Hf O O O O Hf O O O Hg O Hg O Hg O Hg Hg Hg O Hg Hg O O Hg O O Hg Hg O Hg O O", "tags": "101110011011010001010010011000100001011110010000100011110011111001010101211122122221221112212111211211222111121122221212211221122111221221112221111111111111111111111111", "positions_angstrom": [[8.266, 2.558, 9.786], [5.072, 6.774, 6.298], [5.671, 5.868, 9.714], [8.042, 4.505, 11.57], [8.136, 9.318, 11.77], [7.881, 7.636, 5.961], [1.552, 8.604, 6.303], [6.059, 8.406, 10.508], [4.094, 5.538, 9.63], [4.148, 9.952, 6.136], [8.432, 8.04, 12.763], [3.401, 6.782, 10.423], [2.979, 3.093, 6.205], [4.051, 2.017, 12.183], [3.766, 5.393, 8.028], [9.77, 1.144, 8.392], [4.413, 2.364, 6.437], [6.826, 9.773, 10.915], [8.202, 1.289, 8.796], [3.78, 4.179, 10.468], [1.189, 4.68, 7.787], [5.832, 3.13, 6.129], [0.415, 0.271, 12.32], [2.469, 7.542, 7.168], [9.342, 5.638, 5.24], [1.473, 4.936, 13.328], [4.176, 0.529, 11.577], [9.357, 4.074, 5.686], [6.7, 7.83, 8.152], [0.802, 9.751, 7.167], [1.088, 6.781, 9.493], [0.252, 5.694, 8.648], [4.373, 0.968, 5.588], [9.897, 6.681, 7.648], [2.63, 5.498, 5.705], [8.036, 6.711, 9.98], [3.447, 0.871, 8.59], [7.906, 1.983, 12.421], [0.916, 10.003, 9.854], [6.01, 2.995, 10.85], [1.774, 6.036, 14.528], [7.42, 2.819, 6.408], [1.883, 1.278, 8.406], [2.6, 3.789, 13.393], [0.444, 3.66, 5.598], [4.423, 2.023, 8.025], [1.805, 4.212, 6.33], [0.62, 0.262, 8.406], [9.26, 6.771, 12.11], [3.784, 10.035, 7.728], [9.432, 7.019, 6.107], [6.34, 7.835, 6.575], [2.901, 10.154, 11.998], [9.904, 5.001, 9.856], [6.573, 7.187, 9.593], [1.535, 5.648, 11.873], [8.34, 2.939, 5.0], [7.462, 1.465, 7.342], [1.377, 8.224, 11.679], [4.039, 0.584, 10.004], [4.65, 3.432, 11.632], [8.884, 5.713, 10.906], [1.846, 6.885, 10.904], [3.541, 6.37, 6.753], [8.438, 3.956, 7.084], [7.422, 0.108, 9.634], [2.795, 9.296, 5.43], [7.583, 2.995, 11.17], [5.598, 9.187, 6.01], [0.323, 6.534, 19.201], [0.24, 7.899, 5.564], [1.359, 9.851, 11.443], [7.195, 3.302, 22.475], [8.736, 10.351, 18.981], [1.928, 7.013, 20.402], [4.52, 5.488, 16.798], [7.194, 10.303, 22.476], [3.356, 1.548, 22.972], [3.198, 1.046, 16.148], [0.691, 6.797, 24.067], [7.239, 1.55, 24.432], [9.723, 6.799, 22.673], [9.722, 3.299, 22.675], [6.816, 3.155, 20.414], [1.986, 5.048, 24.443], [0.691, 3.297, 24.068], [0.557, 8.568, 20.77], [5.626, 3.387, 18.449], [8.384, 1.675, 20.76], [7.238, 5.049, 24.43], [5.946, 3.296, 24.062], [3.122, 8.584, 20.843], [8.608, 5.048, 22.96], [1.91, 3.031, 20.328], [1.757, 10.394, 17.052], [9.689, 8.434, 19.209], [-0.455, 1.547, 24.488], [3.027, 1.468, 20.892], [3.309, 6.843, 18.836], [4.799, 1.546, 24.493], [9.364, 8.733, 13.912], [8.208, 1.998, 16.844], [0.692, 10.296, 24.068], [-0.456, 5.049, 24.489], [1.945, 6.801, 22.486], [2.982, 3.423, 18.725], [9.59, 1.794, 18.865], [8.399, 5.105, 20.845], [6.996, 3.743, 16.947], [9.721, 10.297, 22.677], [3.038, 10.498, 18.593], [5.705, 5.858, 17.615], [4.469, 10.297, 22.68], [5.945, 6.796, 24.061], [1.986, 1.551, 24.444], [4.798, 8.546, 24.493], [4.226, 4.964, 18.96], [8.609, 1.548, 22.96], [5.938, 8.503, 20.489], [1.944, 3.302, 22.485], [7.196, 6.801, 22.475], [6.958, 6.838, 20.464], [5.773, 2.689, 15.744], [1.986, 8.55, 24.442], [3.358, 8.547, 22.97], [0.878, 9.318, 18.514], [9.404, 5.116, 19.072], [4.798, 5.047, 24.493], [7.238, 8.549, 24.43], [0.631, 1.295, 20.069], [7.025, 10.293, 20.249], [1.88, 10.208, 20.329], [-0.456, 8.546, 24.49], [4.469, 3.297, 22.68], [2.844, 5.056, 20.734], [5.946, 10.296, 24.062], [8.609, 8.547, 22.96], [5.881, 1.444, 20.382], [8.091, 3.39, 18.862], [8.96, 8.548, 16.85], [4.47, 6.796, 22.678], [3.356, 5.047, 22.972], [1.944, 10.303, 22.486], [0.165, 3.612, 19.408], [0.246, 1.171, 17.241], [9.385, 0.518, 13.72], [7.045, 7.633, 13.469], [7.885, 6.948, 16.115], [8.411, 8.514, 20.831], [5.438, 9.531, 15.518], [5.751, 5.138, 20.35], [9.819, 4.427, 15.297], [4.606, 8.563, 18.604], [4.635, 1.464, 18.068], [7.187, 5.143, 15.373], [0.509, 7.648, 14.483], [2.958, 2.461, 14.812], [5.096, 4.243, 12.944], [2.046, 8.742, 15.847], [8.387, 10.498, 16.515], [6.074, 10.061, 18.344], [9.07, 4.7, 17.11], [6.731, 2.323, 14.066], [6.101, 5.915, 13.207], [5.707, 0.016, 11.852], [3.374, 7.189, 16.205], [-0.044, 4.312, 13.447], [8.193, 6.853, 18.844]]}, "run_times": ["melt and quench of 2 cells with the learned potential PET-MAD, 64 runs (168 atoms): 2,185 to 7,542 s each on 4 vCPUs (AMD EPYC, Intel Xeon).", "r²SCAN relaxation, 117 runs (168 atoms): 182 to 1,627 s each on 16 vCPUs (AMD EPYC, Intel Xeon).", "HSE06 single point, 3 runs (168 atoms): 560 to 1,955 s each on 16 vCPUs (AMD EPYC, Intel Xeon)."]}